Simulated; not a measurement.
{"formula": "Mg8Pd2Ga", "space_group": "Cm", "property": "orbital make-up of the electronic states", "method": {"name": "r²SCAN, with Löwdin's projections of the states", "program": "our DFT code", "known_error": "In our tests on 61 crystals, our DFT code and VASP agreed within 0.05 eV on a centre and 1 point on a share nine times in ten, but another choice of orbitals often changes a share by 10 to 60% of itself, and typically moves a centre by 0.1 eV, or by 0.3 for an early metal's d and 0.7 for a metal's p."}, "notes": ["Our DFT code projects the states on free atoms' orbitals, made orthogonal by Löwdin's method, and our own script averages over energy, so counts and shares are approximate.", "A shell's centre is the mean energy of the middle 80% of its filled states, over all its element's atoms, and its marks are the means around their 10% and 90% points. Its count includes its share of the bonds, so a formally empty shell has one too.", "Energies are from the Fermi level, and states are counted down to −12 eV, or −17 for Ga 4s and Ga 4p. A shell may have gaps between its marks, so its centre is a mean and needn't be a level. Weight in a distant band can pull a mark far out, and the centre too.", "Densities of states are of both spins, and are converged to about 5%, except beside narrow peaks and in dips. Those at the Fermi level are averaged over about 0.1 eV, so beside a steep edge they take in its tail."], "caution": "Some of these results are doubtful; see the notes after them.", "values": {"filled_shells": {"Pd 4d": {"electrons_per_atom": 9.7, "centre_eV": -3.29, "lower_mark_eV": -3.9, "upper_mark_eV": -2.5}, "Ga 4s": {"electrons_per_atom": 1.7, "centre_eV": -6.37, "lower_mark_eV": -8.1, "upper_mark_eV": -2.6}, "Ga 4p": {"electrons_per_atom": 3.9, "centre_eV": -2.37, "lower_mark_eV": -5.0, "upper_mark_eV": -0.6}}, "states_at_the_fermi_level_per_eV_per_atom": 0.28, "mean_states_per_eV_per_atom_in_ranges_from_the_fermi_level": {"−1.5 to 0 eV": 0.36, "−0.3 to 0 eV": 0.3, "0 to 0.3 eV": 0.28, "0 to 1.5 eV": 0.3}, "shares_at_the_fermi_level_percent": {"Ga 4p": 16, "Pd 4d": 5, "Ga 4s": 1, "the rest": 78}, "states_at_the_fermi_level_per_eV_per_atom_of_its_element": {"Pd 4d": 0.077, "Ga 4s": 0.041, "Ga 4p": 0.48}}, "structure": {"cell": {"a": 15.366, "b": 4.528, "c": 6.635, "beta": 113.61}, "sites": [["Mg", "2a", 0, 0, 0], ["Mg", "2a", 0.0446, 0, 0.5623], ["Mg", "2a", 0.2034, 0, 0.0653], ["Mg", "2a", 0.3572, 0, 0.8624], ["Mg", "2a", 0.41, 0, 0.38], ["Mg", "2a", 0.6124, 0, 0.2521], ["Mg", "2a", 0.6876, 0, 0.732], ["Mg", "2a", 0.8236, 0, 0.5224], ["Pd", "2a", 0.2035, 0, 0.4756], ["Pd", "2a", 0.5269, 0, 0.8034], ["Ga", "2a", 0.8458, 0, 0.1245]], "relaxed_in": "r²SCAN", "starting_structure": "a calculated one from the Alexandria database"}, "ground_state": {"method": "r²SCAN", "program": "our DFT code", "energy_above_hull_meV_per_atom": 23, "magnetic_order": "none"}, "notes_on_the_results": {"notes": ["Within 1.5 eV of the Fermi level the density of states, per eV and atom and averaged over about 0.1 eV, is highest (0.40) at −0.80 eV. Within 1.5 eV of the Fermi level it is lowest (0.27) at +0.05 eV.", "The rest of the states lies in shells that aren't named, such as most elements' outer s, or in no orbital, as between the atoms. At the Fermi level it is so large that the named shells are a poor description. Most metals' empty p shells aren't projected on, so their neighbours' counts and shares take in part of that weight.", "The remaining notes are on the crystal's structure and ground state.", "The crystal's relaxation began in space group P1 with 11 atoms in the primitive cell, and ended within 0.03 Å of the higher symmetry of space group Cm.", "Started from a learned potential's guess instead, DFT relaxes the crystal into another form, with space group C2/m and 19.13 Å³ per atom, which is 7 meV per atom lower, and which the energy above the hull doesn't count."]}, "run_times": {"this_property": ["Our DFT code, r²SCAN single point with density of states (11 atoms, 240 k-points, 1,650-point k-mesh for the density of states): 1.9 min on 16 vCPUs (AMD EPYC)."]}}